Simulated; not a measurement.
{"formula": "MnFe3P4", "space_group": "Pm", "property": "relaxed structure and formation energy", "method": {"name": "r²SCAN", "program": "dft", "known_error": "On magnetic metals in our tests, it missed measured formation enthalpies by 0.08 eV per atom and volumes by 2% on average. Its competing phases and elements may have used one too. Put on one zero, their energies agreed within 0.13 meV per atom in nine of ten, but about one magnetic run in fifty ended in another state."}, "notes": ["A learned potential took the relaxation's first steps, and DFT finished it. No distortion of lower symmetry was looked for, except any that an order of spins or orbitals brings, so the crystal may be unstable against one.", "The hull is built from a list of measured and predicted phases of these elements, in the same method. Most of those were relaxed by a learned potential and then loosely by DFT, which in a few left the potential's cell as it was.", "In our tests the cohesive energies of 22 transition metals missed by 0.4 eV per atom on average, and a compound carries its elements' errors in proportion.", "The states at the Fermi level are averaged over about 0.1 eV.", "A label such as Fe1 counts that element's sites, in the structure's order.", "Our list of phases has no other structure of this formula, so none was compared.", "r²SCAN puts the magnetic metals Cr, Fe and Co too low in energy beside many of their compounds, so one that has been made can seem unstable, most of all where that element is among its competing phases. In our tests, the formation energies of CoSb, Co₂P, Zr₂Co, HfCo₂, FeGe, FeSi and Cr₃Si lay about 0.1 to 0.2 eV per atom above measured ones, but those of Pt's alloys with Cr or Fe (CrPt₃, FePt, FePt₃ and Fe₃Pt) lay about as far below.", "r²SCAN can give a metal moments that are too large, or that the real one lacks, and can choose the wrong order."], "structure": {"cell": {"a": 5.172, "b": 3.095, "c": 5.765, "beta": 90.12}, "sites": [["Mn", "1a", 0, 0, 0], ["Fe", "1a", 0.4982, 0, 0.0988], ["Fe", "1b", 0.4961, 0.5, 0.5024], ["Fe", "1b", 0.9963, 0.5, 0.6019], ["P", "1a", 0.1919, 0, 0.3703], ["P", "1a", 0.686, 0, 0.7291], ["P", "1b", 0.3109, 0.5, 0.8674], ["P", "1b", 0.802, 0.5, 0.2345]], "relaxed_in": "r²SCAN", "before_relaxation": {"source": "a calculated one from the Open Quantum Materials Database", "space_group": "Pm", "cell": {"a": 5.184, "b": 3.019, "c": 5.781, "beta": 90.08}, "sites": [["Mn", "1a", 0, 0, 0], ["Fe", "1a", 0.4995, 0, 0.1019], ["Fe", "1b", 0.4954, 0.5, 0.5035], ["Fe", "1b", 0.9961, 0.5, 0.6014], ["P", "1a", 0.186, 0, 0.3663], ["P", "1a", 0.688, 0, 0.7347], ["P", "1b", 0.307, 0.5, 0.8681], ["P", "1b", 0.8057, 0.5, 0.2369]]}}, "values": {"formation_energy_eV_per_atom": -0.453, "energy_above_hull_meV_per_atom": 23, "cohesive_energy_eV_per_atom": 4.3, "band_gap_eV": 0.0, "states_at_fermi_level_per_eV_per_atom": 0.42, "unenhanced_sommerfeld_coefficient_mJ_per_K2_per_mol_of_atoms": 0.99, "density_g_per_cm3": 6.23, "volume_Å3_per_atom": 11.53, "magnetic_order": "antiferromagnetic", "kind_of_order_is_decided_in_this_method": true, "net_moment_μB_per_formula_unit": 0.0, "dimensions_of_bonding": 3, "is_polar": true, "nearest_neighbours_Å": {"Fe–P": 2.21, "Mn–P": 2.25}, "neighbours": {"Mn": "6 P at 2.25 to 2.36 Å and 4 Fe (1 at 2.64, 1 at 2.66 and 2 at 2.77 Å) [MnP₆ octahedron, angles 70 to 105°]", "Fe1 and Fe3": "6 P at 2.23 to 2.35 Å, 2 Mn at 2.64 to 2.77 Å and 2 Fe at 2.65 to 2.79 Å [FeP₆ octahedron, angles 69 to 106°]", "Fe2": "6 P at 2.21 to 2.33 Å and 4 Fe (2 at 2.65 and 2 at 2.79 Å) [FeP₆ octahedron, angles 70 to 105°]", "P1 and P2": "5 Fe at 2.23 to 2.35 Å, 1 Mn at 2.25 to 2.35 Å and 2 P at 2.61 to 2.66 Å", "P3": "4 Fe (1 at 2.23, 2 at 2.26 and 1 at 2.31 Å), 2 Mn at 2.36 Å and 2 P at 2.61 Å", "P4": "4 Fe (1 at 2.21 and 3 at 2.34 Å), 2 Mn at 2.30 Å and 2 P at 2.66 Å"}, "shortest_distances_of_other_pairs_Å": {"Mn–Mn": 3.09}, "lowest_mixture_of_other_formulas": [{"formula": "FeP", "space_group": "Pnma", "share_of_atoms": 0.75, "formation_energy_eV_per_atom": -0.45, "structure_is_from": "the Materials Project"}, {"formula": "MnP", "space_group": "Pnma", "share_of_atoms": 0.25, "formation_energy_eV_per_atom": -0.558, "structure_is_from": "the Materials Project"}], "energy_above_that_mixture_meV_per_atom": 23}, "notes_on_the_results": {"notes": ["Through its 6 P, Mn shares faces with 2 Fe, edges with 2 Mn and 4 Fe, and corners with 12 Fe. Through its 6 P, Fe1 shares faces with 2 Mn, edges with 6 Fe, and corners with 4 Mn and 8 Fe (Fe–P–Fe 125 to 137°). Through its 6 P, Fe2 shares faces with 2 Fe, edges with 6 Fe, and corners with 8 Mn and 4 Fe (Fe–P–Fe 124 to 125°). Through its 6 P, Fe3 shares faces with 2 Fe, edges with 4 Mn and 2 Fe, and corners with 12 Fe (Fe–P–Fe 124 to 137°).", "The formation energy is relative to antiferromagnetic δ-Mn (lower in r²SCAN than its usual form), ferromagnetic bcc Fe and black P (measured enthalpies usually start from red P or else from white P, which lies higher).", "The relaxed crystal is itself among the listed phases, one built by analogy with a form of Fe₃NiP₄."]}, "run_times": {"relaxation_and_ground_state": ["The learned potential PET-OMat, first guess at the structure, which DFT may not use (8 atoms): 8 s on 4 vCPUs (Intel Xeon).", "r²SCAN single point, 21 runs (8 atoms): from 13 s (336 k-points, light settings) to 35 s (320 k-points, spin-polarised, light settings) on 4 vCPUs (AMD EPYC), summing to 8.0 min.", "r²SCAN single point, 32 runs (spin-polarised): from 11 s (16 atoms, 168 k-points, light settings) to 47 s (16 atoms, 189 k-points, light settings) on 16 vCPUs (AMD EPYC), summing to 9.4 min.", "r²SCAN relaxation, 7 runs (spin-polarised): from 26 s (8 atoms, 360 k-points, 8 steps) to 42 s (8 atoms, 360 k-points, 12 steps) on 16 vCPUs (AMD EPYC), summing to 3.8 min.", "r²SCAN single point, 3 runs (16 atoms, spin-polarised, light settings): from 5.0 min (189 k-points) to 6.3 min (180 k-points) on 16 vCPUs (AMD EPYC), summing to 17 min.", "r²SCAN relaxation (16 atoms, 243 k-points, spin-polarised, 8 steps): 4.0 min on 16 vCPUs (AMD EPYC).", "r²SCAN single point with band energies (16 atoms, 462 k-points, bands at 329 k-points, spin-polarised): 82 s on 16 vCPUs (AMD EPYC).", "Together these used 10 vCPU-hours."]}}